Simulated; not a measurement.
{"formula": "(N2H6)(C2O2N8)", "space_group": "P-1", "property": "band gap", "method": {"name": "HSE06, without phonons or spin–orbit coupling, but for the values that name the coupling", "program": "dft", "known_error": "In our tests on crystals of molecules or rare-gas atoms, HSE06's gap was 2 to 4.6 eV narrower than our G₀W₀'s and 3.8 narrower than one measured band gap, though 0.3 above one edge of absorption."}, "notes": ["Coordinates of k are in the reciprocal axes of the conventional cell."], "structure": {"cell": {"a": 4.753, "b": 5.79, "c": 6.663, "alpha": 97.56, "beta": 91.82, "gamma": 110}, "sites": [["C", "2i", 0.0792, 0.4172, 0.0118], ["H", "2i", 0.2298, 0.7827, 0.449], ["H", "2i", 0.3992, 0.2072, 0.5655], ["H", "2i", 0.4822, 0.8547, 0.665], ["O", "2i", 0.1283, 0.2871, 0.6606], ["N", "2i", 0.1652, 0.2892, 0.8554], ["N", "2i", 0.177, 0.366, 0.1844], ["N", "2i", 0.3156, 0.159, 0.9312], ["N", "2i", 0.3201, 0.2089, 0.1287], ["N", "2i", 0.453, 0.8704, 0.5107]], "relaxed_in": "r²SCAN+rVV10", "starting_structure": "a measured one from the Crystallography Open Database"}, "values": {"band_gap_eV": 4.4, "gap_type": "indirect", "valence_top_at": "zone-boundary point k = (0, 0, 0.5)", "conduction_bottom_at": "zone-boundary point k = (0.5, 0, −0.5)", "least_direct_gap_eV": 4.49, "least_direct_gap_at": "zone-boundary point k = (0.5, 0, −0.5)", "band_gap_with_spin_orbit_eV": 4.4}, "ground_state": {"method": "r²SCAN+rVV10", "program": "dft", "energy_above_hull_meV_per_atom": 458, "band_gap_eV": 3.5, "magnetic_order": "none"}, "notes_on_the_results": {"notes": ["Spin–orbit coupling doesn't change the gap in r²SCAN on this structure, and so is taken not to change HSE06's."]}, "run_times": {"this_property": ["HSE06 single point with band energies (20 atoms, 36 k-points, bands at 6 k-points): 13 s on 16 vCPUs (AMD EPYC).", "r²SCAN single point (20 atoms, 60 k-points): 9 s on 4 vCPUs (AMD EPYC).", "r²SCAN single point (20 atoms, 240 k-points): 10 s on 16 vCPUs (AMD EPYC).", "r²SCAN single point with band energies (20 atoms, 60 k-points, bands at 203 k-points): 8 s on 16 vCPUs (AMD EPYC).", "r²SCAN single point with band energies (20 atoms, 60 k-points, bands at 14 k-points): 9 s on 4 vCPUs (AMD EPYC).", "r²SCAN+SOC single point with band energies (20 atoms, 60 k-points, with a search for the band edges over many further k-points): 10 s on 16 vCPUs (AMD EPYC).", "Together these used 12 vCPU-minutes.", "Of these, the runs added for a study of the band edges with spin–orbit coupling (methods run: r²SCAN, r²SCAN+SOC) used 8.7 vCPU-minutes.", "A calculation may also rest on runs that weren't added for it."]}}